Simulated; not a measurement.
{"formula": "Ca2Ni3RhAs4", "space_group": "P-4m2", "property": "Bader charges", "method": {"name": "r²SCAN, with Bader's analysis of the density", "program": "our DFT code", "known_error": "In our tests on over 100 crystals, our DFT code's and VASP's mean charges of an element differed by 0.01 e in the median, and by about 0.3 e at most, in perchlorates, where our DFT code's match a calculation with all the electrons."}, "notes": ["Sites are numbered by element in the order of the structure's list, and are given only where an element's atoms differ by 0.05 e or more.", "A Bader charge is not an oxidation state: in a salt it's usually smaller, and in an alloy it also counts how the atoms share the space.", "Our own script averages the atoms' charges, and gives any maximum of the density on a bond between two like atoms of a non-metal or metalloid to those atoms.", "Electrons between the atoms, as in an electride, count as an atom's unless the density has a maximum there.", "The remaining notes are on the crystal's structure and ground state.", "r²SCAN can give a metal moments that are too large, or that the real one lacks, and can choose the wrong order."], "caution": "The crystal's structure or ground state is in some doubt; see the notes after the results.", "structure": {"cell": {"a": 4.134, "c": 9.694}, "sites": [["Ca", "2g", 0, 0.5, 0.2545], ["Ni", "1a", 0, 0, 0], ["Ni", "2g", 0, 0.5, 0.619], ["Rh", "1b", 0.5, 0.5, 0], ["As", "1c", 0.5, 0.5, 0.5], ["As", "1d", 0, 0, 0.5], ["As", "2g", 0, 0.5, 0.8594]], "relaxed_in": "r²SCAN", "starting_structure": "a calculated one from the Alexandria database"}, "values": {"mean_charges_e": {"Ca": 1.41, "Ni": -0.1, "Rh": -0.44, "As": -0.52}, "charges_of_unlike_sites_e": {"Ni1": 0.06, "Ni2": -0.18, "As1": -0.43, "As2": -0.42, "As3": -0.61}, "mean_basin_volumes_Å3": {"Ca": 13.0, "Ni": 13.7, "Rh": 19.0, "As": 19.9}}, "ground_state": {"method": "r²SCAN", "program": "our DFT code", "energy_above_hull_meV_per_atom": 25, "magnetic_order": "antiferromagnetic", "kind_of_order_is_decided_in_this_method": false}, "notes_on_the_results": {"notes": ["The remaining notes are on the crystal's structure and ground state.", "The magnetic order is undecided, since the lowest states are too close to rank with confidence."]}, "run_times": {"this_property": ["Our DFT code, r²SCAN single point with Bader charges (20 atoms, 288 k-points, spin-polarised): 73 s on 16 vCPUs (AMD EPYC)."]}}